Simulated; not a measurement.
{"formula": "Zn3FeCr8S16", "space_group": "R3m", "property": "a calculation that gave no result", "of": {"calculation": "magnetocrystalline anisotropy", "settings": {"functional": "r2SCAN", "self-consistent": false}}, "method": {"name": "magnetocrystalline anisotropy, for the crystal as relaxed in r²SCAN", "program": "dft"}, "notes": ["The remaining notes are on the crystal's structure and ground state.", "r²SCAN's large moments can open a gap in a chalcogenide or pnictide of Fe, Co or Ni that is really a metal, as FeSe is, though a real gap may also be over twice as wide.", "r²SCAN can choose the wrong magnetic order, or give one to a crystal that really has none."], "caution": "The crystal's structure or ground state is in some doubt; see the notes after the results.", "structure": {"cell": {"a": 7.061, "c": 34.628}, "sites": [["Zn", "3a", 0, 0, 0], ["Zn", "3a", 0, 0, 0.1253], ["Zn", "3a", 0, 0, 0.5002], ["Fe", "3a", 0, 0, 0.6249], ["Cr", "3a", 0, 0, 0.3125], ["Cr", "3a", 0, 0, 0.8125], ["Cr", "9b", 0.167, 0.833, 0.3959], ["Cr", "9b", 0.167, 0.833, 0.8961], ["S", "3a", 0, 0, 0.1924], ["S", "3a", 0, 0, 0.4331], ["S", "3a", 0, 0, 0.6915], ["S", "3a", 0, 0, 0.9328], ["S", "9b", 0.1544, 0.8456, 0.7693], ["S", "9b", 0.1547, 0.8453, 0.2695], ["S", "9b", 0.1791, 0.8209, 0.0224], ["S", "9b", 0.1796, 0.8204, 0.5226]], "relaxed_in": "r²SCAN", "starting_structure": "a calculated one from the Materials Project"}, "ground_state": {"method": "r²SCAN", "program": "dft", "energy_above_hull_meV_per_atom": 0, "magnetic_order": "ferrimagnetic"}, "notes_on_the_results": {"notes": ["The anisotropy is not settled, since the spins' response to spin–orbit coupling comes out unstable. An unstable response may be the method's fault, or the calculated collinear order may be no minimum.", "The remaining notes are on the crystal's structure and ground state.", "In its magnetic order, a distortion strains the crystal by up to 0.3% and shifts atoms by up to 0.02 Å, which is averaged out in the structure that is given."]}, "run_times": {"this_calculation": ["r²SCAN single point with force-theorem magnetic anisotropy, stopped by an error, 3 runs (28 atoms, 32 k-points, spin-polarised): 3.5 to 4.9 min each on 16 vCPUs (AMD EPYC), summing to 12 min."]}}